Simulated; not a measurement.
{"formula": "CoPdO2", "space_group": "R-3m", "property": "relaxed structure and ground state", "method": {"name": "BEEF-vdW", "program": "VASP 6.6.1", "in_general": "The crystal is relaxed with density functional theory in VASP, a plane-wave PAW code, using BEEF-vdW, a nonlocal van der Waals functional that was trained on molecules, solids and surfaces, with spin. DFT starts from a learned potential's guess (PET-MAD or PET-OMat) where that lies near the starting structure, and from the starting structure too where the guess goes far. A few collinear magnetic orders are tried wherever a moment survives, and the relaxation keeps the starting symmetry unless such an order lowers it. All this is at 0 K, for perfectly ordered crystals, without zero-point energy, spin–orbit coupling or a Hubbard U. VASP gives the energies, forces and stresses, and our own optimiser moves the atoms and the cell, with the stress corrected for the finite cutoff."}, "structure": {"cell": {"a": 2.886, "c": 17.988}, "sites": [["Co", "3a", 0, 0, 0], ["Pd", "3b", 0, 0, 0.5], ["O", "6c", 0, 0, 0.387]], "relaxed_in": "BEEF-vdW", "starting_structure": "a calculated one from the Materials Project", "before_relaxation": {"space_group": "R-3m", "cell": {"a": 2.863, "c": 17.873}, "sites": [["Co", "3a", 0, 0, 0], ["Pd", "3b", 0, 0, 0.5], ["O", "6c", 0, 0, 0.3875]]}}, "values": {"volume_Å3_per_atom": 10.81, "density_g_per_cm3": 7.58, "formation_energy_eV_per_atom": -0.822, "band_gap_eV": 0.0, "magnetic_order": "none"}, "notes_on_the_results": {"notes": ["Relaxed CoPdO₂: space group R-3m, 4 atoms in the primitive cell, 10.81 Å³ per atom, 7.58 g/cm³", "Neighbours: Co has 6 O at 1.93 Å [CoO₆ octahedron, angles 83 to 97°]. Pd has 2 O at 2.03 Å (180° apart) and 6 Pd at 2.89 Å. O has 3 Co at 1.93 Å and 1 Pd at 2.03 Å. The shortest Co–Co distance is 2.89 Å and Co–Pd 3.43 Å.", "Formation energy: −0.822 eV per atom, from ferromagnetic hcp Co (space group P6_3/mmc), fcc Pd (space group Fm-3m, ferromagnetic in BEEF-vdW, unlike the real metal) and O₂ molecules.", "Magnetism: no moments. No lower state came from starting with parallel or opposed spins.", "Band gap (BEEF-vdW): none, so it is a metal. The density of states at the Fermi level, averaged over about 0.1 eV, is 0.20 per eV per atom."]}, "run_times": {"this_calculation": ["VASP, BEEF-vdW single point, 14 runs (light settings): from 21 s (4 atoms, 432 k-points) to 12 min (8 atoms, 196 k-points, spin-polarised) on 16 vCPUs, summing to 39 min.", "The learned potential PET-OMat, finite-difference Hessian to precondition DFT's relaxation, 2 runs (4 atoms): 11 to 12 s each on 4 vCPUs (AMD EPYC).", "VASP, BEEF-vdW relaxation, 2 runs (4 atoms, 3 steps): 87 s (512 k-points) and 5.8 min (2,700 k-points) on 16 vCPUs.", "VASP, BEEF-vdW single point with band energies (4 atoms, 1,323 k-points, bands at 267 k-points): 92 s on 16 vCPUs (AMD EPYC).", "Together these used 13 vCPU-hours."]}}